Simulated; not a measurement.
{"formula": "Cs3Cu2O4", "space_group": "Cmcm", "property": "effective masses", "method": {"name": "r²SCAN without spin–orbit coupling or phonons, as the bare bands' conductivity masses, averaged over each edge's carriers at 300 K", "program": "The DFT code and BoltzTraP2 26.3.1"}, "notes": ["A carrier's mass is the harmonic mean over directions.", "The distance to the next band is the least at one k-point, among the states within 0.1 eV of the edge.", "The moments are held in their order, which a real crystal may have lost at 300 K. Another order, even of nearly the same energy, can halve or double a heavy mass.", "Values are capped at 50 mₑ. A heavier mass is only rough, and the interpolation's noise can make it far too light.", "Coordinates of k are in the reciprocal axes of the conventional cell.", "The remaining notes are on the crystal's structure and ground state.", "r²SCAN binds monovalent Cu in oxides too weakly against divalent Cu and the metal, by about 0.1 eV for each Cu atom in our test against measurement. So it makes Cu₂O unstable against CuO and Cu, though the real one is stable.", "r²SCAN can choose the wrong magnetic order, or give one to a crystal that really has none."], "caution": "Some of these results are doubtful; see the notes after them.", "structure": {"cell": {"a": 6.448, "b": 10.194, "c": 11.111}, "sites": [["Cs", "4c", 0, 0.3047, 0.25], ["Cs", "8f", 0, 0.3414, 0.577], ["Cu", "4a", 0, 0, 0], ["Cu", "4c", 0, 0.9519, 0.25], ["O", "16h", 0.1924, 0.0481, 0.6149]], "relaxed_in": "r²SCAN", "starting_structure": "a guess, made by putting other elements into another crystal's structure, and relaxing or resizing it with learned potentials"}, "values": {"electron_mass_mₑ": 4.2, "electron_masses_by_direction_mₑ": {"along c": 1.6, "along a": 12, "along b": 40}, "electron_density_of_states_mass_mₑ": 7.2, "effective_density_of_conduction_states_at_300_K_per_cm3": 4.8e+20, "conduction_bottom_at": "near k = (0.58, 0, 0)", "distance_to_the_next_conduction_band_of_its_spin_eV": 0.18, "hole_mass_mₑ": 18, "hole_masses_by_direction_mₑ": {"along c": 7.5, "along a": "over 50", "along b": "over 50"}, "hole_density_of_states_mass_mₑ": 10, "effective_density_of_valence_states_at_300_K_per_cm3": 8.3e+20, "valence_top_at": "zone-boundary point k = (0, 1, 0.5)", "distance_to_the_next_valence_band_of_its_spin_eV": 0.66}, "ground_state": {"method": "r²SCAN", "program": "dft", "energy_above_hull_meV_per_atom": 9, "magnetic_order": "antiferromagnetic"}, "notes_on_the_results": {"notes": ["Holes, whose edge lies at the zone-boundary point k = (0, 1, 0.5): 7.49 mₑ along c, 51 along a and 90 along b, with a harmonic mean of 18.3. Their density-of-states mass, with all bands and valleys, is 10.3 mₑ. At the edge's own wavevector, the next band of its spin lies 1.00 eV lower. Among the states within 0.1 eV of the edge, that vertical distance falls to about 0.66 eV.", "The gap of these bands, 0.63 eV, is well under HSE06's, 2.19, but HSE06 can overstate the gaps of such compounds, so either may be the nearer.", "The remaining notes are on the crystal's structure and ground state.", "Learned potentials relaxed some other structures of this formula and put them higher, and DFT didn't calculate them, so one may still be lower.", "Without a U, the gap in r²SCAN of a compound with moments on an open d shell can be several times too narrow."], "on_the_method": {"known_error": "We have no test on magnets or on bands as narrow as its electrons' and holes', whose masses depend strongly on the functional, and whose real carriers often hop as small polarons."}}, "run_times": {"this_property": ["r²SCAN single point with band energies, 6 runs (18 atoms, 108 k-points, spin-polarised): from 27 s (bands at 1 k-point) to 5.5 min (bands at 320 k-points) on 16 vCPUs, summing to 14 min.", "BoltzTraP2, band interpolation and Boltzmann transport (18 atoms, 6 bands, 448 irreducible k-points): 3 s on 4 vCPUs (AMD EPYC).", "Together these used 3.6 vCPU-hours."]}}